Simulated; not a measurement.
{"formula": "CeRu4P12", "space_group": "Im-3", "property": "effective masses", "method": {"name": "r²SCAN without spin–orbit coupling or phonons, as the bare bands' conductivity masses, averaged over each edge's carriers at 300 K", "program": "The DFT code and BoltzTraP2 26.3.1", "known_error": "We have no test on magnets or on bands as narrow as its electrons', whose masses depend strongly on the functional, and whose real carriers often hop as small polarons."}, "notes": ["The distance to the next band is the least at one k-point, among the states within 0.1 eV of the edge.", "Spin–orbit coupling splits a degenerate valence top, and in our tests on nine cubic crystals made the holes' density-of-states mass 1.8 times lighter.", "The moments are held in their order, which a real crystal may have lost at 300 K. Another order, even of nearly the same energy, can halve or double a heavy mass.", "The remaining notes are on the crystal's structure and ground state.", "r²SCAN leaves the 4f electron of trivalent Ce at the Fermi level, which can make an insulator a metal. A partly filled 4f shell has several states in r²SCAN, and a calculation can end in one that is up to 0.1 eV per atom above the lowest.", "In our tests on intermetallic compounds and pnictides of trivalent Ce, HSE06 narrowed the gap in over a third, and widened it in most others. So the gap in r²SCAN can be too wide as well as too narrow.", "r²SCAN can choose the wrong magnetic order, or give one to a crystal that really has none."], "caution": "Some of these results are doubtful; see the notes after them.", "values": {"electron_mass_mₑ": 3.7, "electron_density_of_states_mass_mₑ": 11, "effective_density_of_conduction_states_at_300_K_per_cm3": 8.8e+20, "distance_to_the_next_conduction_band_of_its_spin_eV": 0.0, "hole_mass_mₑ": 0.83, "hole_density_of_states_mass_mₑ": 1.0, "effective_density_of_valence_states_at_300_K_per_cm3": 2.6e+19, "distance_to_the_next_valence_band_of_its_spin_eV": 0.0}, "structure": {"cell": {"a": 8.065}, "sites": [["Ce", "2a", 0, 0, 0], ["Ru", "8c", 0.25, 0.25, 0.25], ["P", "24g", 0, 0.1436, 0.3567]], "relaxed_in": "r²SCAN", "starting_structure": "a calculated one from the Materials Project"}, "ground_state": {"method": "r²SCAN", "program": "dft", "energy_above_hull_meV_per_atom": 0, "magnetic_order": "antiferromagnetic", "kind_of_order_is_decided_in_this_method": false}, "notes_on_the_results": {"notes": ["Two bands of one spin meet at the valence top.", "The conduction band may be cerium's 4f, which r²SCAN misplaces.", "The magnetic cell is twice as large as the crystal's primitive cell. That folds the bands, so the next band can be the same one, brought from another wavevector.", "The remaining notes are on the crystal's structure and ground state.", "The magnetic order is undecided, since the states that were compared may fill their orbitals differently."]}, "run_times": {"this_property": ["r²SCAN single point with band energies, 7 runs (34 atoms, 5×5×5 k-mesh, spin-polarised): from 3.1 min (bands at 11 k-points) to 7.5 min (bands at 257 k-points) on 16 vCPUs (AMD EPYC), summing to 33 min.", "BoltzTraP2, band interpolation and Boltzmann transport (34 atoms, 16 bands, 510 irreducible k-points): 14 s on 4 vCPUs (AMD EPYC).", "Together these used 8.9 vCPU-hours."]}}